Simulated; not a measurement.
{"formula": "Eu3Bi4S9", "space_group": "Pnma", "property": "orbital make-up of the electronic states", "method": {"name": "r²SCAN+rVV10, with Löwdin's projections of the states", "program": "our DFT code", "known_error": "In our tests on 61 crystals, our DFT code and VASP agreed within 0.05 eV on a centre and 1 point on a share nine times in ten, but another choice of orbitals often changes a share by 10 to 60% of itself, and typically moves a centre by 0.1 eV, or by 0.3 for an early metal's d and 0.7 for a metal's p."}, "notes": ["Our DFT code projects the states on free atoms' orbitals, made orthogonal by Löwdin's method, and our own script averages over energy, so counts and shares are approximate.", "A shell's centre is the mean energy of the middle 80% of its filled states, over all its element's atoms, and its marks are the means around their 10% and 90% points. Its count includes its share of the bonds, so a formally empty shell has one too.", "Energies are from the Fermi level, and states are counted down to −12 eV, or −17 for Eu 5d, Bi 6s, Bi 6p and S 3p. A shell may have gaps between its marks, so its centre is a mean and needn't be a level. Weight in a distant band can pull a mark far out, and the centre too.", "Densities of states are of both spins, and are converged to about 5%, except beside narrow peaks and in dips. Those at the Fermi level are averaged over about 0.1 eV, so beside a steep edge they take in its tail.", "The rest of the states lies in shells that aren't named, such as most elements' outer s, or in no orbital, as between the atoms. Most metals' empty p shells aren't projected on, so their neighbours' counts and shares take in part of that weight.", "The d shell of Eu is wide enough to take in part of the neighbours' states, so its weight in the filled states and at the Fermi level can be too high.", "These states are calculated without spin–orbit coupling, which would split Bi 6p and Eu 4f.", "The remaining notes are on the crystal's structure and ground state.", "r²SCAN can make the volume of a compound of divalent Eu 5% too small."], "caution": "The crystal's structure or ground state is in some doubt; see the notes after the results.", "values": {"filled_shells": {"Eu 5d": {"electrons_per_atom": 1.3, "centre_eV": null, "lower_mark_eV": null, "upper_mark_eV": -2.5}, "Eu 4f": {"electrons_per_atom": 6.8, "centre_eV": -0.14, "lower_mark_eV": -0.2, "upper_mark_eV": 0.0}, "Bi 6s": {"electrons_per_atom": 1.9, "centre_eV": -11.61, "lower_mark_eV": -15.2, "upper_mark_eV": -4.8}, "Bi 6p": {"electrons_per_atom": 2.3, "centre_eV": null, "lower_mark_eV": null, "upper_mark_eV": -2.7}, "S 3p": {"electrons_per_atom": 4.7, "centre_eV": -3.77, "lower_mark_eV": -6.0, "upper_mark_eV": -2.4}}, "states_at_the_fermi_level_per_eV_per_atom": null, "mean_states_per_eV_per_atom_in_ranges_from_the_fermi_level": {"−1.5 to 0 eV": 0.87, "−0.3 to 0 eV": 4.34, "0 to 0.3 eV": null, "0 to 1.5 eV": 0.37}, "shares_at_the_fermi_level_percent": {"Eu 4f": 95, "S 3p": 2, "Bi 6p": 2, "Eu 5d": 1, "the rest": 1}, "states_at_the_fermi_level_per_eV_per_atom_of_its_element": null}, "structure": {"cell": {"a": 16.599, "b": 4.067, "c": 23.831}, "sites": [["Eu", "4c", 0.0522, 0.25, 0.2318], ["Eu", "4c", 0.1226, 0.25, 0.0563], ["Eu", "4c", 0.321, 0.25, 0.1764], ["Bi", "4c", 0.0913, 0.25, 0.8975], ["Bi", "4c", 0.1649, 0.25, 0.5045], ["Bi", "4c", 0.2583, 0.25, 0.8238], ["Bi", "4c", 0.474, 0.25, 0.8922], ["S", "4c", 0.0472, 0.25, 0.7019], ["S", "4c", 0.1284, 0.25, 0.3461], ["S", "4c", 0.2504, 0.25, 0.9633], ["S", "4c", 0.2511, 0.25, 0.5926], ["S", "4c", 0.301, 0.25, 0.7223], ["S", "4c", 0.3596, 0.25, 0.3054], ["S", "4c", 0.431, 0.25, 0.069], ["S", "4c", 0.4388, 0.25, 0.4686], ["S", "4c", 0.4464, 0.25, 0.6378]], "relaxed_in": "r²SCAN+rVV10", "starting_structure": "a calculated one from the Open Quantum Materials Database"}, "ground_state": {"method": "r²SCAN+rVV10", "program": "our DFT code", "energy_above_hull_meV_per_atom": 39, "magnetic_order": "ferromagnetic", "kind_of_order_is_decided_in_this_method": false}, "notes_on_the_results": {"notes": ["Part of Eu 5d lies far down, among the s bands, which pull its lower mark down to −14.1 eV, and can pull its centre too, which comes out at −5.83 eV, so neither is given as a value.", "Part of Bi 6p lies far down, among the s bands, which pull its lower mark down to −13.3 eV, and can pull its centre too, which comes out at −5.72 eV, so neither is given as a value.", "No value is given for the states at the Fermi level, since the states vary too steeply with energy there for an average to describe them.", "No value is given for the mean density of states from 0 to 0.3 eV, since the k-mesh may be too coarse for it.", "Within 1.5 eV of the Fermi level the density of states, per eV and atom and averaged over about 0.1 eV, is highest (5.26) at −0.15 eV. It stays above half of that from −0.28 to −0.03 eV. Unaveraged, it is under 0.002, as in a gap or a very light band, from about −1.60 to −0.50 eV.", "The remaining notes are on the crystal's structure and ground state.", "The magnetic order is undecided, since the lowest states are too close to rank with confidence.", "r²SCAN puts europium's filled 4f states too high, which often closes a gap, and then makes its magnetic order unreliable. In that functional the crystal's electrons nearly fill whole bands, so the real one may well be a semiconductor.", "r²SCAN+rVV10 can choose the wrong magnetic order in a metal."]}, "run_times": {"this_property": ["Our DFT code, r²SCAN+rVV10 single point with density of states (64 atoms, 81 k-points, 192-point k-mesh for the density of states, spin-polarised): 91 min on 16 vCPUs (Intel Xeon)."]}}